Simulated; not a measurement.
{"material": "Y₂In on Ge(001)", "family": "metallic compounds on silicon and germanium", "design": {"semiconductor": "Ge", "face": "(001)", "contact": "Y2In"}, "name": "Y₂In on Ge(001)", "semiconductor": "Ge", "semiconductor_face": "(001)", "contact": "Y2In", "contact_structure": "relaxed from COD 1539401", "contact_space_group": "P6_3/mmc", "spin": "none, so any magnetic order is left out", "terminating_element": null, "segregated_element": null, "method": "Periodic cells of alternating semiconductor and contact, each with two interfaces and its own orientation of the contact, which takes the strain. The learned potential PET-MAD chose each cell's endings and arrangement. Our DFT code then relaxed all but the semiconductor's middle in r²SCAN (PAW, 480 eV). A barrier joins r²SCAN's Fermi level to the bulk's HSE06 band edges through the electrostatic potential in that middle, with spin–orbit coupling in the valence edge. It and the interface energy are means of the cell's two interfaces. The interface energy is against the bulk semiconductor and the strained contact, whose strain energy is the learned potential's, at the chemical potentials given, which are in the middle of any range that is left free, and against the pure element for any added atoms. That with no reservoir has each cell at the potentials that favour it least, of those that the two crystals allow. A relaxation has settled once its forces are under 0.12 eV/Å and the next step promises under 0.03 eV, or once they are under 0.35 eV/Å and two steps have gained under 0.03 eV.", "check_against_measurements": {"summary": "This method failed its comparison with measurements on such contacts. Against published barriers of 12 compound contacts on Si and Ge, half of them sputtered nitrides and most with one reading, it was 0.30 eV off (root mean square). The difference between two contacts was 0.36 eV off, which is worse than the 0.26 eV of predicting none, and had the right sign in only 7 of 18 pairs that differ by 0.2 eV or more. Three of the nitrides, including the worst miss, had an amorphous layer at the interface, which the calculation lacks, but it fails without them too. SiGe and interface energies are unchecked. So these values are this method's, and aren't known to be a real contact's.", "properties": {}}, "known_limit": "In the comparison with measurements, six of the seven contacts on Ge whose electron barriers were calculated under 0.35 eV measure 0.49 to 0.60 eV. So a low calculated electron barrier on Ge, or a high one for holes, is probably not a real contact's.", "notes": ["every interface is clean and at 0 K; the search lets the outer 3 to 4 Å of each crystal mix, which for a reactive metal can take up most or all of the contact, as that may be only 11 Å thick", "the search is short and can miss the lowest arrangement, and the barriers have no image lowering or band bending", "the k-mesh is shifted to leave out the zone's centre, so states at a band's very edge aren't sampled; a negative barrier means that the Fermi level lies in the band, and its size is rough", "VASP supplied the band edges' small steps from the k-mesh to the true extrema, and the spin–orbit shift"], "caution": "Some of these results are doubtful; see the notes after them.", "electron_barrier_eV": 0.24, "hole_barrier_eV": 0.41, "hse06_band_gap_eV": 0.65, "interface_energy_J_per_m2": -1.23, "interface_energy_with_no_reservoir_J_per_m2": -0.93, "values_are": "means over the cells", "cells_without_a_result": 0, "barrier_standard_error_eV": 0.08, "barrier_standard_error_is": "from the 0.14 eV by which such a contact's cells usually scatter", "chemical_potentials_against_the_elements_eV": {"Ge": 0.0, "Y": -0.38, "In": -0.76}, "cells": [{"contact_face": "(10-11)", "contact_strains_percent": [5.3, 3.5], "area_angstrom2": 48.3, "formula": "Ge45In6Y19", "electron_barrier_eV": 0.28, "hole_barrier_eV": 0.37, "interface_energy_J_per_m2": -1.37, "depth_of_the_deepest_atom_whose_bonding_differs_from_the_bulks_angstrom": 4.4, "k_mesh": [6, 4, 1], "largest_force_eV_per_angstrom": 0.076, "relaxation_settled": true, "thickest_mixed_layer_angstrom": 2.6, "contact_atoms": 25, "contact_atoms_over_3.6_angstrom_from_the_semiconductors": 9, "structure_from_the_learned_potential": {"lattice_angstrom": [[4.013, 4.013, 0.0], [-8.027, 4.013, 0.0], [-4.698, 0.241, 35.242]], "species": ["In", "Y", "In", "Y", "Y", "Y", "Ge", "Ge", "Ge", "Ge", "Ge", "Ge", "Y", "Y", "Ge", "Ge", "Ge", "Ge", "Ge", "Ge", "Ge", "Ge", "Ge", "Ge", "Ge", "Ge", "Ge", "Ge", "Ge", "Ge", "Ge", "Ge", "Ge", "Ge", "Ge", "Ge", "Ge", "Ge", "Ge", "Ge", "Ge", "Ge", "Ge", "Ge", "Ge", "Ge", "Ge", "Y", "Y", "Ge", "Ge", "Ge", "Ge", "Ge", "Ge", "Y", "Y", "Y", "In", "Y", "In", "Y", "Y", "Y", "In", "Y", "In", "Y", "Y", "Y"], "cartesian_positions_angstrom": [[0.768, 1.449, -14.285], [-3.769, 5.97, -14.023], [-3.932, 2.172, -13.818], [-1.75, 3.959, -11.794], [2.215, 4.055, -11.859], [-5.824, 4.008, -11.728], [-3.745, 5.952, -11.135], [0.276, 2.054, -10.943], [-3.782, 1.997, -10.915], [-3.858, 7.995, -9.514], [-0.075, 4.07, -9.37], [-4.002, 3.984, -9.431], [2.254, 2.042, -8.518], [-1.786, 1.934, -8.48], [-3.175, 4.047, -7.04], [-7.229, 3.98, -7.06], [0.564, 3.997, -6.955], [-3.98, 6.011, -5.766], [-0.016, 1.938, -5.711], [0.009, 6.085, -5.724], [-2.007, 2.007, -4.257], [-2.007, 6.02, -4.257], [-6.02, 6.02, -4.257], [-2.007, 4.013, -2.838], [-6.02, 4.013, -2.838], [2.007, 4.013, -2.838], [0.0, 0.0, -1.419], [0.0, 4.013, -1.419], [-4.013, 4.013, -1.419], [0.0, 2.007, 0.0], [0.0, 6.02, 0.0], [-4.013, 6.02, 0.0], [-2.007, 6.02, 1.419], [2.007, 2.007, 1.419], [-2.007, 2.007, 1.419], [-6.02, 4.013, 2.838], [2.007, 4.013, 2.838], [-2.007, 4.013, 2.838], [0.0, 4.013, 4.257], [-4.013, 4.013, 4.257], [-8.027, 4.013, 4.257], [-0.055, 6.008, 5.728], [-4.007, 5.988, 5.757], [0.048, 2.026, 5.712], [2.019, 5.456, 6.986], [-6.0, 5.214, 7.029], [-2.043, 5.216, 7.05], [-8.06, 3.738, 8.482], [0.038, 3.79, 8.479], [-2.229, 2.195, 9.373], [-5.97, 5.827, 9.476], [-1.956, 5.998, 9.46], [-0.091, 1.732, 10.775], [-4.051, 1.756, 11.069], [-3.943, 5.73, 11.133], [-6.048, 3.823, 11.723], [-1.977, 3.72, 11.929], [1.975, 3.786, 11.714], [0.123, 1.68, 13.756], [-4.072, 5.836, 14.015], [-4.606, 2.362, 14.293], [-1.903, 3.68, 15.539], [1.699, 4.1, 15.375], [-6.63, 4.388, 16.253], [-3.93, 5.706, 17.277], [-4.265, 2.027, 17.621], [-0.576, 2.356, 17.965], [2.11, 3.682, 18.948], [-6.207, 3.988, 19.807], [-2.616, 4.391, 19.74]]}, "structure_relaxed_in_r2scan": {"lattice_angstrom": [[4.013, 4.013, 0.0], [-8.027, 4.013, 0.0], [-4.677, 0.201, 35.24]], "species": ["In", "Y", "In", "Y", "Y", "Y", "Ge", "Ge", "Ge", "Ge", "Ge", "Ge", "Y", "Y", "Ge", "Ge", "Ge", "Ge", "Ge", "Ge", "Ge", "Ge", "Ge", "Ge", "Ge", "Ge", "Ge", "Ge", "Ge", "Ge", "Ge", "Ge", "Ge", "Ge", "Ge", "Ge", "Ge", "Ge", "Ge", "Ge", "Ge", "Ge", "Ge", "Ge", "Ge", "Ge", "Ge", "Y", "Y", "Ge", "Ge", "Ge", "Ge", "Ge", "Ge", "Y", "Y", "Y", "In", "Y", "In", "Y", "Y", "Y", "In", "Y", "In", "Y", "Y", "Y"], "cartesian_positions_angstrom": [[0.709, 1.531, -14.252], [-3.794, 5.993, -14.004], [-3.954, 2.214, -13.789], [-1.76, 3.934, -11.814], [2.191, 4.046, -11.815], [-5.836, 4.045, -11.717], [-3.737, 5.978, -11.107], [0.243, 2.054, -10.894], [-3.808, 2.008, -10.92], [-3.794, 7.992, -9.478], [-0.066, 4.092, -9.361], [-3.951, 4.011, -9.447], [2.233, 2.041, -8.524], [-1.769, 1.964, -8.475], [-3.191, 4.052, -7.019], [-7.209, 3.986, -7.002], [0.654, 3.998, -6.919], [-3.984, 6.016, -5.733], [-0.006, 1.948, -5.697], [-0.002, 6.077, -5.728], [-2.007, 2.007, -4.257], [-2.007, 6.02, -4.257], [-6.02, 6.02, -4.257], [-2.007, 4.013, -2.838], [-6.02, 4.013, -2.838], [2.007, 4.013, -2.838], [0.0, 0.0, -1.419], [0.0, 4.013, -1.419], [-4.013, 4.013, -1.419], [0.0, 2.007, 0.0], [0.0, 6.02, 0.0], [-4.013, 6.02, 0.0], [-2.007, 6.02, 1.419], [2.007, 2.007, 1.419], [-2.007, 2.007, 1.419], [-6.02, 4.013, 2.838], [2.007, 4.013, 2.838], [-2.007, 4.013, 2.838], [0.0, 4.013, 4.257], [-4.013, 4.013, 4.257], [-8.027, 4.013, 4.257], [-0.058, 6.023, 5.721], [-4.019, 5.992, 5.725], [0.048, 2.016, 5.7], [2.011, 5.389, 6.94], [-5.999, 5.194, 6.987], [-2.054, 5.23, 7.016], [-8.055, 3.766, 8.525], [0.013, 3.768, 8.482], [-2.141, 2.08, 9.376], [-5.991, 5.772, 9.453], [-2.015, 5.91, 9.462], [-0.086, 1.773, 10.869], [-4.028, 1.829, 10.973], [-4.004, 5.774, 11.128], [-6.066, 3.82, 11.711], [-1.957, 3.81, 11.868], [1.94, 3.84, 11.727], [0.147, 1.665, 13.765], [-4.065, 5.814, 14.009], [-4.546, 2.316, 14.274], [-1.865, 3.639, 15.486], [1.751, 4.066, 15.435], [-6.603, 4.375, 16.225], [-3.918, 5.7, 17.279], [-4.278, 2.016, 17.628], [-0.583, 2.344, 17.98], [2.079, 3.696, 19.004], [-6.254, 4.02, 19.769], [-2.644, 4.403, 19.796]]}}, {"contact_face": "(10-10)", "contact_strains_percent": [4.0, -1.1], "area_angstrom2": 112.7, "formula": "Ge110In18Y44", "electron_barrier_eV": 0.12, "hole_barrier_eV": 0.53, "interface_energy_J_per_m2": -1.14, "depth_of_the_deepest_atom_whose_bonding_differs_from_the_bulks_angstrom": 4.3, "k_mesh": [4, 2, 1], "largest_force_eV_per_angstrom": 0.096, "relaxation_settled": true, "thickest_mixed_layer_angstrom": 4.3, "contact_atoms": 62, "contact_atoms_over_3.6_angstrom_from_the_semiconductors": 19, "structure_from_the_learned_potential": {"lattice_angstrom": [[4.013, 8.027, 0.0], [-12.04, 4.013, 0.0], [-2.398, -3.472, 37.213]], "species": ["In", "In", "In", "Y", "In", "Y", "Y", "In", "Y", "In", "Y", "Y", "Ge", "Ge", "Ge", "Ge", "Ge", "Ge", "Y", "Y", "Y", "Y", "Y", "Y", "Y", "Ge", "Ge", "Ge", "Ge", "Ge", "Ge", "Ge", "Ge", "Ge", "Ge", "Ge", "Ge", "Ge", "Ge", "Ge", "Ge", "Ge", "Ge", "Ge", "Ge", "Ge", "Ge", "Ge", "Ge", "Ge", "Ge", "Ge", "Ge", "Ge", "Ge", "Ge", "Ge", "Ge", "Ge", "Ge", "Ge", "Ge", "Ge", "Ge", "Ge", "Ge", "Ge", "Ge", "Ge", "Ge", "Ge", "Ge", "Ge", "Ge", "Ge", "Ge", "Ge", "Ge", "Ge", "Ge", "Ge", "Ge", "Ge", "Ge", "Ge", "Ge", "Ge", "Ge", "Ge", "Ge", "Ge", "Ge", "Ge", "Ge", "Ge", "Ge", "Ge", "Ge", "Ge", "Ge", "Ge", "Ge", "Ge", "Ge", "Ge", "Ge", "Ge", "Ge", "Ge", "Ge", "Ge", "Ge", "Ge", "Ge", "Ge", "Ge", "Ge", "Ge", "Ge", "Ge", "Ge", "Ge", "Ge", "Y", "Y", "Y", "Y", "Y", "Y", "Y", "Ge", "In", "Ge", "Y", "In", "Y", "Ge", "Y", "In", "Ge", "Ge", "Y", "Ge", "Y", "Y", "In", "In", "In", "Y", "Y", "Y", "Y", "Y", "Y", "Y", "Y", "Y", "In", "In", "In", "In", "In", "In", "Y", "Y", "Y", "Y", "Y", "Y", "Y", "Y", "Y"], "cartesian_positions_angstrom": [[-2.298, 8.911, -14.47], [-1.389, 2.974, -14.428], [-8.136, 7.88, -14.348], [-2.308, 5.863, -13.272], [0.477, 7.082, -13.118], [-7.634, 3.213, -12.936], [3.582, 7.33, -13.009], [-5.414, 5.435, -12.835], [0.986, 4.071, -12.284], [-10.004, 5.276, -12.888], [-3.864, 2.212, -12.448], [-5.548, 8.48, -12.001], [-2.57, 8.371, -11.604], [-8.336, 8.616, -11.828], [-1.816, 3.984, -11.099], [-5.959, 11.334, -11.104], [1.765, 8.243, -10.9], [-5.814, 3.758, -10.742], [-8.02, 6.043, -10.362], [-3.88, 6.05, -9.927], [-0.218, 6.28, -9.904], [-0.129, 1.896, -9.82], [-3.876, 10.194, -9.389], [-8.13, 10.118, -9.498], [-3.956, 2.106, -9.127], [-5.962, 8.055, -8.982], [-10.22, 8.066, -9.183], [-2.033, 8.096, -8.596], [-9.971, 4.315, -8.659], [-1.938, 4.167, -8.524], [1.957, 8.014, -8.372], [-6.025, 4.533, -8.408], [-8.087, 7.95, -7.453], [-4.12, 7.983, -7.195], [0.158, 4.011, -7.237], [-0.118, 7.952, -6.975], [-11.946, 4.025, -7.05], [-8.072, 4.061, -7.054], [-3.965, 4.122, -7.029], [0.011, 2.056, -5.695], [0.013, 5.919, -5.66], [-8.042, 6.115, -5.725], [-8.017, 9.926, -5.772], [-4.018, 2.019, -5.67], [-4.01, 6.095, -5.639], [-4.021, 9.994, -5.709], [-6.02, 10.033, -4.257], [-10.033, 6.02, -4.257], [-6.02, 2.007, -4.257], [-6.02, 6.02, -4.257], [2.007, 6.02, -4.257], [-2.007, 2.007, -4.257], [-2.007, 6.02, -4.257], [-10.033, 4.013, -2.838], [-10.033, 8.027, -2.838], [-6.02, 4.013, -2.838], [-6.02, 8.027, -2.838], [2.007, 8.027, -2.838], [-2.007, 4.013, -2.838], [-2.007, 8.027, -2.838], [-4.013, 8.027, -1.419], [-8.027, 4.013, -1.419], [0.0, 8.027, -1.419], [-4.013, 4.013, -1.419], [-8.027, 8.027, -1.419], [0.0, 0.0, -1.419], [0.0, 4.013, -1.419], [-4.013, 10.033, 0.0], [-8.027, 6.02, 0.0], [-4.013, 2.007, 0.0], [-4.013, 6.02, 0.0], [-8.027, 10.033, 0.0], [0.0, 2.007, 0.0], [0.0, 6.02, 0.0], [-2.007, 6.02, 1.419], [-6.02, 2.007, 1.419], [2.007, 6.02, 1.419], [-2.007, 2.007, 1.419], [-6.02, 6.02, 1.419], [-6.02, 10.033, 1.419], [-10.033, 6.02, 1.419], [-2.007, 8.027, 2.838], [-6.02, 4.013, 2.838], [2.007, 8.027, 2.838], [-2.007, 4.013, 2.838], [-6.02, 8.027, 2.838], [-10.033, 4.013, 2.838], [-10.033, 8.027, 2.838], [0.0, 4.013, 4.257], [0.0, 8.027, 4.257], [-8.027, 8.027, 4.257], [0.0, 0.0, 4.257], [-4.013, 4.013, 4.257], [-4.013, 8.027, 4.257], [-8.027, 4.013, 4.257], [0.0, 6.005, 5.671], [-4.0, 2.009, 5.712], [-8.019, 10.015, 5.7], [-0.056, 2.024, 5.712], [-3.99, 6.023, 5.648], [-3.972, 10.031, 5.709], [-8.067, 6.033, 5.687], [-6.003, 6.096, 7.026], [1.991, 5.949, 7.105], [-2.005, 5.924, 7.097], [-5.994, 9.973, 7.123], [-10.088, 6.145, 7.129], [-1.969, 9.988, 7.164], [-2.042, 2.049, 7.213], [-10.076, 4.06, 8.389], [1.874, 7.939, 8.486], [-5.847, 4.155, 8.454], [-2.067, 7.818, 8.588], [-6.049, 7.96, 8.612], [1.901, 4.089, 8.72], [-1.994, 4.114, 8.757], [3.905, 7.987, 9.916], [-7.949, 4.247, 9.767], [-0.022, 7.827, 10.145], [-8.094, 8.18, 10.174], [-4.094, 7.932, 10.271], [-4.114, 4.159, 10.356], [0.0, 4.085, 10.506], [-2.062, 10.034, 10.36], [-2.14, 1.98, 10.758], [-5.97, 10.168, 10.665], [-9.972, 5.984, 10.854], [-6.263, 6.18, 11.395], [-2.084, 6.001, 11.362], [2.009, 6.081, 11.671], [-7.717, 3.614, 12.254], [0.012, 0.278, 12.598], [-8.744, 7.663, 12.857], [-3.947, 8.826, 13.149], [-0.861, 8.458, 12.966], [-4.657, 3.529, 13.308], [-2.375, 1.651, 13.63], [0.298, 3.459, 13.59], [-6.912, 9.747, 13.756], [0.504, 6.378, 14.329], [-4.943, 6.2, 14.192], [-7.793, 5.473, 14.598], [-10.581, 4.981, 14.73], [2.959, 7.804, 15.481], [-2.282, 6.355, 15.196], [-8.954, 8.471, 15.593], [-2.898, 10.315, 15.649], [-1.969, 3.281, 15.777], [-0.112, 9.004, 16.17], [1.139, 2.34, 17.138], [-5.43, 7.823, 16.489], [-4.897, 4.361, 16.948], [0.473, 5.626, 17.217], [-5.855, 11.091, 16.685], [-1.983, 3.213, 18.69], [-8.323, 8.713, 18.544], [-3.085, 9.952, 18.695], [-2.525, 6.66, 18.394], [2.884, 8.009, 18.572], [-7.815, 5.34, 18.231], [-4.487, 3.038, 20.582], [0.951, 3.88, 20.103], [-5.851, 9.379, 20.357], [-5.281, 6.243, 19.842], [0.01, 8.063, 19.746], [-10.369, 4.48, 19.874], [-3.098, 8.308, 21.776], [-1.303, 1.773, 21.61], [-8.348, 7.033, 21.575], [-7.428, 3.726, 21.749], [-1.652, 5.272, 21.429], [2.896, 6.372, 21.453]]}, "structure_relaxed_in_r2scan": {"lattice_angstrom": [[4.013, 8.027, 0.0], [-12.04, 4.013, 0.0], [-2.399, -3.5, 37.194]], "species": ["In", "In", "In", "Y", "In", "Y", "Y", "In", "Y", "In", "Y", "Y", "Ge", "Ge", "Ge", "Ge", "Ge", "Ge", "Y", "Y", "Y", "Y", "Y", "Y", "Y", "Ge", "Ge", "Ge", "Ge", "Ge", "Ge", "Ge", "Ge", "Ge", "Ge", "Ge", "Ge", "Ge", "Ge", "Ge", "Ge", "Ge", "Ge", "Ge", "Ge", "Ge", "Ge", "Ge", "Ge", "Ge", "Ge", "Ge", "Ge", "Ge", "Ge", "Ge", "Ge", "Ge", "Ge", "Ge", "Ge", "Ge", "Ge", "Ge", "Ge", "Ge", "Ge", "Ge", "Ge", "Ge", "Ge", "Ge", "Ge", "Ge", "Ge", "Ge", "Ge", "Ge", "Ge", "Ge", "Ge", "Ge", "Ge", "Ge", "Ge", "Ge", "Ge", "Ge", "Ge", "Ge", "Ge", "Ge", "Ge", "Ge", "Ge", "Ge", "Ge", "Ge", "Ge", "Ge", "Ge", "Ge", "Ge", "Ge", "Ge", "Ge", "Ge", "Ge", "Ge", "Ge", "Ge", "Ge", "Ge", "Ge", "Ge", "Ge", "Ge", "Ge", "Ge", "Ge", "Ge", "Ge", "Ge", "Y", "Y", "Y", "Y", "Y", "Y", "Y", "Ge", "In", "Ge", "Y", "In", "Y", "Ge", "Y", "In", "Ge", "Ge", "Y", "Ge", "Y", "Y", "In", "In", "In", "Y", "Y", "Y", "Y", "Y", "Y", "Y", "Y", "Y", "In", "In", "In", "In", "In", "In", "Y", "Y", "Y", "Y", "Y", "Y", "Y", "Y", "Y"], "cartesian_positions_angstrom": [[-2.358, 8.93, -14.457], [-1.415, 2.975, -14.361], [-8.154, 7.898, -14.309], [-2.277, 5.921, -13.257], [0.553, 7.041, -13.101], [-7.643, 3.231, -12.914], [3.632, 7.26, -12.958], [-5.424, 5.445, -12.825], [0.95, 4.056, -12.234], [-9.969, 5.275, -12.911], [-3.927, 2.166, -12.427], [-5.575, 8.506, -11.967], [-2.602, 8.383, -11.616], [-8.372, 8.542, -11.747], [-1.849, 3.967, -11.12], [-5.961, 11.374, -11.041], [1.746, 8.279, -10.906], [-5.807, 3.74, -10.722], [-8.022, 6.029, -10.334], [-3.871, 6.052, -9.9], [-0.267, 6.297, -9.934], [-0.18, 1.907, -9.74], [-3.873, 10.166, -9.368], [-8.091, 10.109, -9.446], [-3.943, 2.095, -9.11], [-5.962, 8.028, -8.98], [-10.224, 8.074, -9.248], [-2.042, 8.076, -8.557], [-9.947, 4.348, -8.634], [-1.944, 4.185, -8.513], [1.954, 7.978, -8.392], [-6.017, 4.497, -8.4], [-8.073, 7.944, -7.415], [-4.129, 7.975, -7.166], [0.17, 4.019, -7.257], [-0.093, 7.949, -6.981], [-11.938, 4.0, -7.062], [-8.056, 4.048, -7.036], [-3.979, 4.12, -7.016], [0.008, 2.057, -5.706], [0.013, 5.908, -5.656], [-8.038, 6.094, -5.707], [-8.014, 9.916, -5.742], [-4.016, 2.009, -5.656], [-4.014, 6.082, -5.618], [-4.025, 9.983, -5.685], [-6.02, 10.033, -4.257], [-10.033, 6.02, -4.257], [-6.02, 2.007, -4.257], [-6.02, 6.02, -4.257], [2.007, 6.02, -4.257], [-2.007, 2.007, -4.257], [-2.007, 6.02, -4.257], [-10.033, 4.013, -2.838], [-10.033, 8.027, -2.838], [-6.02, 4.013, -2.838], [-6.02, 8.027, -2.838], [2.007, 8.027, -2.838], [-2.007, 4.013, -2.838], [-2.007, 8.027, -2.838], [-4.013, 8.027, -1.419], [-8.027, 4.013, -1.419], [0.0, 8.027, -1.419], [-4.013, 4.013, -1.419], [-8.027, 8.027, -1.419], [0.0, 0.0, -1.419], [0.0, 4.013, -1.419], [-4.013, 10.033, 0.0], [-8.027, 6.02, 0.0], [-4.013, 2.007, 0.0], [-4.013, 6.02, 0.0], [-8.027, 10.033, 0.0], [0.0, 2.007, 0.0], [0.0, 6.02, 0.0], [-2.007, 6.02, 1.419], [-6.02, 2.007, 1.419], [2.007, 6.02, 1.419], [-2.007, 2.007, 1.419], [-6.02, 6.02, 1.419], [-6.02, 10.033, 1.419], [-10.033, 6.02, 1.419], [-2.007, 8.027, 2.838], [-6.02, 4.013, 2.838], [2.007, 8.027, 2.838], [-2.007, 4.013, 2.838], [-6.02, 8.027, 2.838], [-10.033, 4.013, 2.838], [-10.033, 8.027, 2.838], [0.0, 4.013, 4.257], [0.0, 8.027, 4.257], [-8.027, 8.027, 4.257], [0.0, 0.0, 4.257], [-4.013, 4.013, 4.257], [-4.013, 8.027, 4.257], [-8.027, 4.013, 4.257], [0.007, 6.006, 5.67], [-3.996, 2.008, 5.689], [-8.03, 10.014, 5.701], [-0.035, 2.018, 5.693], [-3.992, 6.019, 5.641], [-3.996, 10.031, 5.701], [-8.054, 6.026, 5.674], [-6.0, 6.066, 7.01], [1.987, 5.942, 7.112], [-2.006, 5.941, 7.083], [-6.009, 9.962, 7.119], [-10.071, 6.12, 7.103], [-1.971, 9.989, 7.111], [-2.03, 2.053, 7.163], [-10.067, 4.058, 8.409], [1.889, 7.967, 8.455], [-5.836, 4.108, 8.435], [-2.062, 7.884, 8.538], [-6.048, 7.942, 8.602], [1.892, 4.049, 8.712], [-2.009, 4.081, 8.727], [3.912, 8.027, 9.893], [-7.927, 4.297, 9.77], [0.008, 7.901, 10.106], [-8.105, 8.181, 10.149], [-4.124, 7.972, 10.305], [-4.106, 4.165, 10.392], [0.02, 4.058, 10.536], [-2.056, 10.038, 10.4], [-2.133, 2.018, 10.788], [-5.992, 10.184, 10.701], [-9.926, 5.936, 10.982], [-6.259, 6.207, 11.383], [-2.059, 6.045, 11.237], [2.021, 6.069, 11.578], [-7.754, 3.639, 12.229], [-0.066, 0.262, 12.592], [-8.728, 7.719, 12.894], [-3.976, 8.822, 13.137], [-0.935, 8.453, 13.006], [-4.632, 3.542, 13.269], [-2.432, 1.596, 13.636], [0.282, 3.493, 13.526], [-6.918, 9.74, 13.761], [0.514, 6.372, 14.314], [-4.948, 6.21, 14.215], [-7.782, 5.507, 14.574], [-10.576, 4.97, 14.665], [2.97, 7.831, 15.505], [-2.295, 6.367, 15.24], [-8.889, 8.492, 15.623], [-2.882, 10.296, 15.614], [-1.986, 3.288, 15.728], [-0.089, 8.989, 16.187], [1.182, 2.36, 17.062], [-5.475, 7.8, 16.542], [-4.895, 4.327, 16.905], [0.496, 5.66, 17.222], [-5.874, 11.1, 16.67], [-1.952, 3.259, 18.654], [-8.335, 8.723, 18.571], [-3.118, 9.948, 18.658], [-2.534, 6.66, 18.425], [2.891, 8.027, 18.602], [-7.8, 5.355, 18.218], [-4.475, 3.037, 20.542], [0.94, 3.927, 20.093], [-5.862, 9.399, 20.391], [-5.271, 6.245, 19.846], [0.015, 8.029, 19.767], [-10.368, 4.528, 19.874], [-3.09, 8.309, 21.775], [-1.298, 1.767, 21.6], [-8.279, 7.058, 21.577], [-7.427, 3.726, 21.753], [-1.708, 5.226, 21.456], [2.881, 6.372, 21.446]]}}, {"contact_face": "(0001)", "contact_strains_percent": [5.3, 1.3], "area_angstrom2": 80.5, "formula": "Ge84In15Y37", "electron_barrier_eV": 0.33, "hole_barrier_eV": 0.32, "interface_energy_J_per_m2": -1.19, "rough_electron_barriers_at_the_semiconductors_upper_and_lower_faces_from_the_field_in_its_middle_eV": [0.51, 0.15], "k_mesh": [6, 2, 1], "largest_force_eV_per_angstrom": 0.06, "relaxation_settled": true, "thickest_mixed_layer_angstrom": 5.1, "contact_atoms": 52, "contact_atoms_over_3.6_angstrom_from_the_semiconductors": 23, "structure_from_the_learned_potential": {"lattice_angstrom": [[4.013, 4.013, 0.0], [-12.04, 8.027, 0.0], [0.603, 2.661, 41.856]], "species": ["Ge", "In", "In", "In", "Y", "Y", "Y", "Ge", "Ge", "Ge", "Ge", "Y", "Y", "Y", "Ge", "Y", "Ge", "Y", "Ge", "Ge", "Ge", "Ge", "Ge", "Ge", "Ge", "Ge", "Ge", "Ge", "Ge", "Ge", "Ge", "Ge", "Ge", "Ge", "Ge", "Ge", "Ge", "Ge", "Ge", "Ge", "Ge", "Ge", "Ge", "Ge", "Ge", "Ge", "Ge", "Ge", "Ge", "Ge", "Ge", "Ge", "Ge", "Ge", "Ge", "Ge", "Ge", "Ge", "Ge", "Ge", "Ge", "Ge", "Ge", "Ge", "Ge", "Ge", "Ge", "Ge", "Ge", "Ge", "Ge", "Ge", "Ge", "Ge", "Ge", "Ge", "Ge", "Ge", "Ge", "Ge", "Ge", "Ge", "Ge", "Ge", "Ge", "Ge", "Ge", "Y", "Ge", "Ge", "Ge", "Y", "Ge", "Ge", "Y", "Y", "Y", "Y", "Ge", "Ge", "Y", "Y", "In", "Ge", "In", "In", "Y", "Y", "Y", "In", "In", "In", "Y", "Y", "Y", "Y", "Y", "Y", "In", "In", "In", "Y", "Y", "Y", "Y", "Y", "Y", "In", "In", "In", "Y", "Y", "Y", "Y", "Y", "Y"], "cartesian_positions_angstrom": [[-2.362, 3.75, -15.136], [-5.223, 3.842, -14.812], [-7.408, 8.83, -14.533], [-0.396, 1.972, -14.006], [-8.148, 5.705, -13.902], [2.52, 2.832, -13.377], [-3.001, 5.805, -13.203], [-6.576, 11.071, -12.864], [-5.566, 7.349, -12.99], [-2.343, 1.565, -12.227], [-5.831, 4.938, -12.39], [-0.227, 3.745, -11.11], [-7.537, 8.498, -11.147], [0.108, 0.205, -10.647], [-5.442, 10.392, -10.6], [-4.266, 3.513, -10.545], [-2.303, 5.587, -10.444], [-3.962, 7.957, -10.432], [2.164, 2.139, -10.233], [-2.082, 1.858, -9.7], [-9.839, 8.085, -8.678], [-6.084, 7.353, -8.591], [-2.029, 4.087, -8.494], [2.02, 3.819, -8.407], [-6.01, 4.82, -8.5], [-11.918, 7.99, -7.156], [-4.036, 8.054, -7.186], [-7.944, 7.984, -7.122], [-4.086, 4.102, -7.1], [-0.015, 3.997, -7.052], [-0.008, 1.958, -5.679], [-8.08, 5.998, -5.681], [-7.99, 10.009, -5.706], [-0.008, 6.067, -5.693], [-3.973, 6.093, -5.68], [-6.02, 10.033, -4.257], [-2.007, 6.02, -4.257], [-6.02, 6.02, -4.257], [2.007, 2.007, -4.257], [-2.007, 2.007, -4.257], [-10.033, 8.027, -2.838], [-2.007, 8.027, -2.838], [-6.02, 8.027, -2.838], [2.007, 4.013, -2.838], [-2.007, 4.013, -2.838], [-4.013, 8.027, -1.419], [0.0, 4.013, -1.419], [-4.013, 4.013, -1.419], [-8.027, 8.027, -1.419], [4.013, 4.013, -1.419], [-8.027, 6.02, 0.0], [0.0, 6.02, 0.0], [-4.013, 6.02, 0.0], [-8.027, 10.033, 0.0], [0.0, 2.007, 0.0], [-2.007, 6.02, 1.419], [2.007, 2.007, 1.419], [-2.007, 2.007, 1.419], [-6.02, 6.02, 1.419], [-6.02, 10.033, 1.419], [-2.007, 8.027, 2.838], [2.007, 4.013, 2.838], [-2.007, 4.013, 2.838], [-6.02, 8.027, 2.838], [-10.033, 8.027, 2.838], [0.0, 4.013, 4.257], [-8.027, 8.027, 4.257], [4.013, 4.013, 4.257], [-4.013, 4.013, 4.257], [-4.013, 8.027, 4.257], [0.016, 6.032, 5.693], [-8.051, 10.016, 5.654], [-0.135, 2.004, 5.702], [-3.928, 6.031, 5.709], [-7.943, 6.022, 5.689], [-6.006, 9.977, 7.008], [-10.126, 9.941, 7.01], [-5.904, 6.062, 7.15], [-1.918, 6.37, 7.166], [-2.1, 2.113, 7.262], [-10.18, 7.937, 8.418], [-5.749, 8.087, 8.522], [1.813, 3.819, 8.501], [-2.022, 4.556, 8.795], [-5.741, 4.281, 8.874], [-8.0, 7.89, 9.514], [-8.221, 11.677, 9.914], [-3.132, 2.316, 10.136], [-0.101, 3.606, 10.177], [-3.654, 5.542, 10.582], [-7.844, 5.553, 10.381], [-5.645, 7.652, 11.492], [-8.01, 9.502, 11.468], [-0.44, 1.55, 11.61], [-10.022, 7.491, 11.776], [-5.805, 4.043, 11.816], [1.841, 3.203, 12.495], [-1.72, 4.61, 12.486], [-7.792, 5.963, 12.954], [0.394, 6.556, 13.172], [-7.825, 8.638, 14.371], [-1.026, 1.848, 14.598], [-5.495, 6.25, 14.504], [0.268, 4.461, 14.73], [-10.924, 7.682, 14.775], [-2.251, 6.881, 14.8], [-4.595, 9.232, 15.646], [-3.437, 4.09, 15.795], [2.146, 2.72, 16.147], [-7.785, 8.56, 17.735], [-2.461, 7.145, 17.777], [-1.096, 1.842, 17.889], [-5.616, 6.278, 17.722], [-0.199, 4.925, 17.664], [-10.844, 7.619, 17.836], [-4.629, 9.345, 19.283], [-3.3, 3.987, 19.37], [1.999, 2.794, 19.489], [-5.517, 6.216, 20.942], [-0.148, 4.92, 21.156], [-10.848, 7.596, 21.038], [-7.762, 8.514, 21.021], [-2.408, 7.098, 21.011], [-1.054, 1.818, 21.196], [-4.604, 9.386, 22.606], [-3.302, 3.961, 22.856], [1.983, 2.802, 22.826], [-7.777, 8.577, 24.398], [-2.499, 7.285, 24.138], [-1.146, 1.794, 24.618], [-5.587, 6.346, 24.139], [-0.282, 4.914, 24.637], [-10.882, 7.647, 24.237], [-4.629, 9.503, 25.92], [-3.13, 3.76, 26.858], [2.181, 2.576, 26.255]]}, "structure_relaxed_in_r2scan": {"lattice_angstrom": [[4.013, 4.013, 0.0], [-12.04, 8.027, 0.0], [0.224, 2.552, 41.92]], "species": ["Ge", "In", "In", "In", "Y", "Y", "Y", "Ge", "Ge", "Ge", "Ge", "Y", "Y", "Y", "Ge", "Y", "Ge", "Y", "Ge", "Ge", "Ge", "Ge", "Ge", "Ge", "Ge", "Ge", "Ge", "Ge", "Ge", "Ge", "Ge", "Ge", "Ge", "Ge", "Ge", "Ge", "Ge", "Ge", "Ge", "Ge", "Ge", "Ge", "Ge", "Ge", "Ge", "Ge", "Ge", "Ge", "Ge", "Ge", "Ge", "Ge", "Ge", "Ge", "Ge", "Ge", "Ge", "Ge", "Ge", "Ge", "Ge", "Ge", "Ge", "Ge", "Ge", "Ge", "Ge", "Ge", "Ge", "Ge", "Ge", "Ge", "Ge", "Ge", "Ge", "Ge", "Ge", "Ge", "Ge", "Ge", "Ge", "Ge", "Ge", "Ge", "Ge", "Ge", "Ge", "Y", "Ge", "Ge", "Ge", "Y", "Ge", "Ge", "Y", "Y", "Y", "Y", "Ge", "Ge", "Y", "Y", "In", "Ge", "In", "In", "Y", "Y", "Y", "In", "In", "In", "Y", "Y", "Y", "Y", "Y", "Y", "In", "In", "In", "Y", "Y", "Y", "Y", "Y", "Y", "In", "In", "In", "Y", "Y", "Y", "Y", "Y", "Y"], "cartesian_positions_angstrom": [[-2.82, 3.776, -15.45], [-5.571, 3.775, -14.764], [-7.22, 8.871, -14.512], [-0.507, 2.131, -14.032], [-8.047, 5.83, -13.91], [2.551, 2.938, -13.463], [-2.962, 5.454, -13.043], [-6.558, 11.129, -12.832], [-5.328, 7.334, -12.931], [-2.418, 1.696, -12.223], [-5.833, 4.95, -12.329], [-0.174, 3.781, -11.025], [-7.483, 8.452, -11.159], [0.087, 0.186, -10.621], [-5.491, 10.425, -10.561], [-4.303, 3.549, -10.358], [-2.321, 5.626, -10.29], [-3.926, 8.046, -10.414], [2.182, 2.112, -10.266], [-2.045, 1.876, -9.72], [-9.842, 8.1, -8.671], [-6.065, 7.321, -8.555], [-2.028, 4.046, -8.428], [2.003, 3.82, -8.437], [-6.036, 4.82, -8.382], [-11.938, 7.987, -7.155], [-4.054, 8.055, -7.142], [-7.938, 7.996, -7.109], [-4.087, 4.079, -7.033], [-0.007, 3.978, -7.038], [-0.008, 1.946, -5.676], [-8.078, 6.008, -5.674], [-7.995, 10.013, -5.695], [-0.007, 6.037, -5.675], [-3.976, 6.092, -5.66], [-6.02, 10.033, -4.257], [-2.007, 6.02, -4.257], [-6.02, 6.02, -4.257], [2.007, 2.007, -4.257], [-2.007, 2.007, -4.257], [-10.033, 8.027, -2.838], [-2.007, 8.027, -2.838], [-6.02, 8.027, -2.838], [2.007, 4.013, -2.838], [-2.007, 4.013, -2.838], [-4.013, 8.027, -1.419], [0.0, 4.013, -1.419], [-4.013, 4.013, -1.419], [-8.027, 8.027, -1.419], [4.013, 4.013, -1.419], [-8.027, 6.02, 0.0], [0.0, 6.02, 0.0], [-4.013, 6.02, 0.0], [-8.027, 10.033, 0.0], [0.0, 2.007, 0.0], [-2.007, 6.02, 1.419], [2.007, 2.007, 1.419], [-2.007, 2.007, 1.419], [-6.02, 6.02, 1.419], [-6.02, 10.033, 1.419], [-2.007, 8.027, 2.838], [2.007, 4.013, 2.838], [-2.007, 4.013, 2.838], [-6.02, 8.027, 2.838], [-10.033, 8.027, 2.838], [0.0, 4.013, 4.257], [-8.027, 8.027, 4.257], [4.013, 4.013, 4.257], [-4.013, 4.013, 4.257], [-4.013, 8.027, 4.257], [-0.007, 6.03, 5.698], [-8.024, 10.021, 5.649], [-0.098, 2.002, 5.684], [-3.955, 6.025, 5.703], [-7.927, 6.021, 5.672], [-5.973, 9.98, 6.99], [-10.093, 9.976, 6.996], [-5.921, 6.054, 7.169], [-1.95, 6.399, 7.163], [-2.072, 2.128, 7.212], [-10.096, 7.951, 8.372], [-5.663, 8.102, 8.483], [1.852, 3.879, 8.46], [-2.129, 4.57, 8.766], [-5.692, 4.295, 8.93], [-7.9, 7.956, 9.46], [-8.142, 11.738, 9.827], [-3.237, 2.409, 10.12], [-0.122, 3.714, 10.081], [-3.538, 5.648, 10.728], [-7.708, 5.654, 10.377], [-5.548, 7.771, 11.448], [-7.894, 9.643, 11.391], [-0.325, 1.657, 11.462], [-9.916, 7.659, 11.684], [-5.75, 4.124, 12.015], [1.935, 3.38, 12.328], [-1.656, 4.714, 12.627], [-7.695, 6.119, 12.9], [0.585, 6.497, 13.011], [-7.682, 8.801, 14.289], [-0.853, 1.908, 14.567], [-5.589, 6.504, 14.575], [0.542, 4.513, 14.626], [-10.735, 7.777, 14.731], [-2.766, 6.481, 14.983], [-4.424, 9.359, 15.579], [-4.014, 3.655, 15.558], [2.288, 2.745, 16.032], [-7.796, 8.681, 17.751], [-2.46, 7.342, 17.833], [-1.325, 1.694, 17.858], [-5.529, 6.446, 17.653], [-0.526, 4.751, 17.426], [-10.854, 7.703, 17.818], [-4.517, 9.496, 19.341], [-3.489, 3.821, 19.276], [1.932, 2.819, 19.438], [-5.588, 6.122, 20.923], [-0.204, 4.812, 21.11], [-10.701, 7.693, 21.082], [-7.61, 8.645, 21.058], [-2.514, 6.964, 21.01], [-1.087, 1.724, 21.159], [-4.468, 9.663, 22.668], [-3.41, 3.796, 22.784], [1.883, 2.782, 22.884], [-7.863, 8.573, 24.48], [-2.268, 7.642, 24.126], [-1.408, 1.654, 24.61], [-5.315, 6.622, 24.086], [-0.631, 4.818, 24.626], [-10.943, 7.606, 24.343], [-4.383, 9.396, 26.097], [-3.698, 3.627, 26.608], [1.997, 2.549, 26.366]]}}], "notes_on_the_results": {"notes": ["at electron barriers under 0.28 eV the Fermi level is inside r²SCAN's own conduction band, whose electrons may hold the barrier up", "in all of its cells the two crystals have mixed, so the interface isn't abrupt: the barrier there is that of the mixed layer found, and not of the contact's own crystal and face, and the interface energy includes the heat of that reaction, as far as this thin cell and short search let it go", "the search could add or remove atoms at the chemical potentials given, as if from a reservoir, and the interface energy includes what that gained; had the two crystals been their only source, with pure elements left over, the same cells would give −0.93 J/m², or less if those elements reacted in turn"]}, "run_times": ["structure search with the learned potential PET-MAD, 3 runs (70 to 172 atoms): 371 to 779 s each on 16 vCPUs (AMD EPYC, Intel Xeon).", "r²SCAN relaxation in our DFT code, 2 runs (70 to 136 atoms): 132 to 303 s each on 16 vCPUs (Intel Xeon).", "r²SCAN single point in our DFT code (70 atoms): 282 s on 16 vCPUs (AMD EPYC).", "r²SCAN relaxation in our DFT code (172 atoms): 116 s on 60 vCPUs (AMD EPYC).", "r²SCAN single point in our DFT code, 2 runs (136 to 172 atoms): 100 to 125 s each on 60 vCPUs (AMD EPYC, Intel Xeon)."]}